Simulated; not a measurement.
{"formula": "Al2O3", "space_group": "Pbcn", "property": "point defect", "of": {"defect": "C on O's site", "site": ["O", "8d", 0.1541, 0.393, 0.3981]}, "method": {"name": "HSE06 supercell at one k-point, with the atoms held where r²SCAN left them after a search in PBEsol, and corrected for its size", "program": "VASP 6.6.1, with our DFT code for the band gap and the permittivities, and pydefect 0.10.1 for the correction", "known_error": "Only two deep acceptors' levels were checked, which were 0.06 and 0.13 eV deeper than measured."}, "notes": ["The remaining notes are on the crystal's structure and ground state.", "The gap in r²SCAN is typically 20 to 30% too narrow, by our tests."], "caution": "Some of these results are doubtful; see the notes after them.", "structure": {"cell": {"a": 7.018, "b": 4.798, "c": 4.939}, "sites": [["Al", "8d", 0.1093, 0.2479, 0.031], ["O", "4c", 0, 0.9501, 0.25], ["O", "8d", 0.1541, 0.393, 0.3981]], "relaxed_in": "r²SCAN", "starting_structure": "a calculated one from the Materials Project"}, "values": {"host_band_gap_eV": 7.49, "stable_charges": null, "transition_levels": [{"charges": "+4/+3", "above_valence_band_eV": 2.48, "below_conduction_band_eV": 5.01}, {"charges": "+3/+1", "above_valence_band_eV": null, "below_conduction_band_eV": null}, {"charges": "+1/0", "above_valence_band_eV": 3.39, "below_conduction_band_eV": 4.1}, {"charges": "0/-1", "above_valence_band_eV": 3.44, "below_conduction_band_eV": 4.05}, {"charges": "-1/-2", "above_valence_band_eV": 5.05, "below_conduction_band_eV": 2.44}]}, "ground_state": {"method": "r²SCAN", "program": "our DFT code", "energy_above_hull_meV_per_atom": 101, "magnetic_order": "none"}, "notes_on_the_results": {"notes": ["Charges from +4 to −2 were calculated, in a supercell of 80 atoms whose images lie 9.6 Å apart. There, at one mean-value k-point, away from Γ, VASP relaxed 22 defect structures with PBEsol, and then, with r²SCAN, the best at each charge that the defect held. A relaxation stops, often at its first step in the second functional, once it is predicted to gain under 4 meV more in the first or 8 meV in the second, and that gain is counted. One that runs out of steps may have up to 50 meV left. The size correction (after Kumagai and Oba) uses a static permittivity of 9.9 to 13.8 by axis. Of two sites it is on the one that is lowest at a charge of −2, by 0.95 eV in PBEsol. Its other charges were started only there, and on another site its levels may differ.", "VASP then ran HSE06 on seven of the defect's structures and on the perfect cell, with the atoms held. Those are the states that were stable in r²SCAN or might become so, and the hybrid hasn't tested any other charge. The valence-band top is the perfect cell's highest level, moved by r²SCAN's step from its k-point to the true top, and the gap of 7.5 eV is HSE06's by our DFT code.", "The study in r²SCAN has these doubts. The closed shell at a charge of +2 came out unstable beside a stable open one, from whose structure it wasn't started. So a lower form or spin of it may have been missed, and its energy and levels aren't settled. The hybrid ran only on its structures, so a level beside a charge of +2 isn't settled here either.", "As the Fermi level rises through the gap, the defect's charge seems to go from +4 to +3, then +1, then 0, then −1, then −2. (+4/+3) lies 2.48 eV above the valence-band top and 5.01 eV below the conduction-band bottom. (+3/+1) isn't settled, and came out 2.49 eV above the valence-band top and 5.00 eV below the conduction-band bottom. It takes more than one electron at once, but there the charge +2 lies 0.06 eV higher, so near that a negative U isn't shown. (+1/0) lies 3.39 eV above the valence-band top and 4.10 eV below the conduction-band bottom. (0/−1) lies 3.44 eV above the valence-band top and 4.05 eV below the conduction-band bottom. (−1/−2) lies 5.05 eV above the valence-band top and 2.44 eV below the conduction-band bottom.", "Counting from the valence-band top, the study from r²SCAN's energies, in the same gap, has (+4/+1) at 2.42 eV; (+1/−1) at 3.46 eV; (−1/−2) at 5.29 eV. Not all of that study's levels are settled.", "At a charge of −2, it has 4 Al at 1.85 to 1.95 Å, where O had 4 Al at 1.87 to 2.01 Å. At a charge of −1, with one unpaired electron and 65% of the atoms' spin on one C, it has 4 Al at 1.90 to 2.03 Å, where O had 4 Al at 1.87 to 2.01 Å. At a charge of 0, it has 3 Al at 1.87 to 1.97 Å and 1 O at 1.97 Å, where O had 4 Al at 1.87 to 2.01 Å (of which 1 Al is now 2.53 Å away), and lies 0.4 Å off the site. At a charge of +1, with one unpaired electron and 61% of the atoms' spin on one C, it has 1 O at 1.55 Å and 2 Al at 1.92 to 2.07 Å, where O had 4 Al at 1.87 to 2.01 Å (of which 2 Al are now 2.10 to 2.32 Å away), and lies 0.5 Å off the site. At a charge of +3, with one unpaired electron and 56% of the atoms' spin on one C, it has 2 O at 1.38 to 1.44 Å and 1 Al at 2.08 Å, where O had 4 Al at 1.87 to 2.01 Å (of which 3 Al are now 2.28 to 2.63 Å away), and lies 0.8 Å off the site, and one Al atom has moved 0.8 Å away from the defect's site.", "At a charge of +4, HSE06 leaves a force of 0.8 eV/Å, net of any in the perfect cell, on an atom, so that state might gain up to some tenths of an eV by relaxing.", "No charge more positive than +4 was calculated, though it may reach one, so a level may be missing. Only the nearest neighbours are listed, so longer bonds may be left out.", "The charge 0 is stable by only 0.02 eV, which is within this method's error, so it may not be stable at all. HSE06 often makes so wide a gap too narrow, by a few tenths of an eV or, in the widest, by over 2 eV, so levels may lie further from one edge or both than is given, and one just inside the true gap may be missed.", "The remaining notes are on the crystal's structure and ground state.", "The crystal lies 101 meV per atom above another structure of this formula, a measured one (COD 2300448) in space group R-3c."]}, "run_times": {"this_property": ["Our DFT code, r²SCAN single point (20 atoms, 72 k-points): 9 s on 4 vCPUs (Intel Xeon Platinum 8375C).", "Our DFT code, HSE06 single point (20 atoms, 32 k-points): 9 s on 16 vCPUs (AMD EPYC).", "Our DFT code, r²SCAN single point with band energies (20 atoms, 96 k-points, bands at 4 k-points): 6 s on 16 vCPUs (AMD EPYC).", "Our DFT code, r²SCAN DFPT Γ-point phonons, permittivity and Born charges with their ground state (20 atoms, 72 k-points, further k-points of its own for the field's response): 20 s on 16 vCPUs (AMD EPYC).", "pydefect, finite-size charge corrections, 31 runs: 2 to 4 s each on 4 vCPUs (AMD EPYC), summing to 78 s.", "Its runs, timed or not, include those on the perfect crystal, and the semilocal search for the defect's structures."]}}